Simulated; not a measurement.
{"formula": "Cs2NaCuCl6", "space_group": "Fm-3m", "property": "altermagnetism and spin splitting", "method": {"name": "r²SCAN+rVV10", "program": "dft", "known_error": "Its classing of a given order agreed with a second analysis for all 137 antiferromagnets in our tests, so it is as sure as the calculated order and structure."}, "notes": ["The remaining notes are on the crystal's structure and ground state.", "Without a U, the gap in r²SCAN+rVV10 of a compound with moments on an open d shell can be several times too narrow.", "r²SCAN+rVV10 can choose the wrong magnetic order, or give one to a crystal that really has none."], "structure": {"cell": {"a": 10.193}, "sites": [["Cs", "8c", 0.25, 0.25, 0.25], ["Na", "4a", 0, 0, 0], ["Cu", "4b", 0.5, 0.5, 0.5], ["Cl", "24e", 0.2689, 0, 0]], "relaxed_in": "r²SCAN+rVV10", "starting_structure": "a calculated one from the Alexandria database"}, "values": {"is_altermagnet": false, "largest_spin_moment_within_a_sphere_μB": 0.83}, "ground_state": {"method": "r²SCAN+rVV10", "program": "dft", "energy_above_hull_meV_per_atom": 12, "magnetic_order": "antiferromagnetic"}, "notes_on_the_results": {"notes": ["In the calculated order, spins are opposed in 2/3 of the Cu–Cu pairs at 7.21 Å and in none at 10.19 Å. The real crystal's pattern can be another.", "It isn't an altermagnet, since a translation takes one spin's atoms to the other's, which makes the two spins' bands the same at every k-point. None of the orders that were searched is one."]}}